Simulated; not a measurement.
{"material": "amorphous Si₅₄Al₂₂B₁₇P₇ oxide", "family": "silicate glasses and oxynitrides", "design": {"base": "Si", "second": "Al", "second_percent": 22, "third": "P", "third_percent": 7, "fourth": "B", "fourth_percent": 17, "nitrogen": 0}, "nominal_atomic_percent": {"Al": 7.75, "B": 5.99, "O": 64.79, "P": 2.46, "Si": 19.01}, "method": "One cell of this glass, which learned potentials quenched from the melt and DFT then relaxed. One cell's values scatter about the glass's. Springs kept the hot anions from pairing. So fast a quench leaves more disorder than a real glass has, and the composition may really crystallise or unmix. VASP then calculated the cells in r²SCAN+rVV10 at one k-point, without spin. A cell counts as relaxed if no force is over 0.15 eV/Å. A learned potential proposes how the ions follow a strain or a field, and directions in which it slides are pinned. That can leave one cell's modulus a fifth too high. The moduli are Voigt's averages, an upper bound. Neighbours are counted within 1.32 times the cation's usual distance to its three nearest anions, and their means are over the cations. The mean bond length averages each kind of bond's median. The formation energy is from the elements' crystals and molecules, whose runs had their own cutoff and k-meshes, with no correction. The electrons' responses are plain r²SCAN's. The spectrum is of independent electrons on a finer mesh, with the empty bands raised by HSE06's shift. Tauc's line is fitted where α is 30,000 to 200,000 per cm, and no gap is given where it ends well below the cells' lowest transitions. The index is at 633 nm, from ε∞ in a finite field, with that spectrum's dispersion.", "check_against_measurements": {"summary": "Against measurements on dense films and bulk glasses of oxides and oxynitrides, this method's mean error, and its root-mean-square error in a change, were: density 1% low and 5% (45 cases); Young's modulus 18% low and 21% (29 cases); index 1% high and 3% (34 cases); dielectric constant κ 3% low and 37% (76 cases); Tauc gap 13% low and 23% (31 cases, and 1 with no value). Over amorphous materials of all sorts, they were 1% high and 2% for 50 bond lengths, and 1% high and 13% for 53 coordination numbers. No formation energy or thermal conductivity was compared.", "properties": {"density": {"bar": "met", "least_change_taken_as_resolved": "12%"}, "Young's modulus": {"bar": "missed, with an error in a change of 21% (23% among films), against a bar of 11% and 64% for predicting no change", "least_change_taken_as_resolved": "26%"}, "refractive index": {"bar": "missed, with an error in a change of 4.1% among films, against a bar of 3.5% and 19% for predicting no change", "least_change_taken_as_resolved": "7%"}, "dielectric constant κ": {"bar": "missed, with an error in a change of 37% (45% among films), against a bar of 15% and 90% for predicting no change", "least_change_taken_as_resolved": "57%"}, "Tauc gap": {"bar": "missed, with an error in a change of 23%, against a bar of 9% and 39% for predicting no change", "least_change_taken_as_resolved": "26%"}, "mean bond length": {"bar": "missed, with an error in a change of 2.7% among films, against a bar of 2% and 22% for predicting no change", "least_change_taken_as_resolved": "4%"}, "mean coordination number": {"bar": "missed, with an error in a change of 13% (15% among films), against a bar of 10% and 69% for predicting no change", "least_change_taken_as_resolved": "17%"}}}, "atoms_in_the_cell": {"Al": 8, "B": 6, "O": 64, "P": 2, "Si": 19}, "density_g_per_cm3": 2.314, "youngs_modulus_gpa": 68.754, "mean_coordination": 3.914, "mean_bond_length_angstrom": 1.617, "formation_energy_ev_per_atom": -2.869, "static_dielectric_constant": 4.448, "refractive_index": 1.5, "tauc_gap_ev": 6.937, "bulk_modulus_gpa": 40.416, "shear_modulus_gpa": 28.26, "electronic_dielectric_constant": 2.226, "hse06_gap_between_levels_at_gamma_ev": 5.362, "failures": [], "structure_from_the_learned_potential": {"cubic_cell_side_angstrom": 11.106, "positions_angstrom": {"Al": [[1.801, 7.93, 2.16], [0.652, 7.808, 7.443], [8.415, 3.358, 2.035], [3.5, 2.132, 10.816], [6.858, 2.665, 10.909], [1.37, 4.005, 6.126], [0.269, 6.44, 4.451], [4.827, 4.613, 10.675]], "B": [[2.291, 8.549, 5.045], [5.31, 4.161, 7.714], [1.918, 0.228, 9.112], [4.165, 0.671, 1.605], [3.107, 4.113, 9.12], [6.517, 4.825, 1.217]], "O": [[9.652, 3.518, 0.804], [6.615, 9.659, 1.614], [2.807, 4.062, 3.066], [5.119, 2.737, 10.61], [4.925, 0.196, 0.591], [7.714, 2.007, 9.563], [7.417, 4.861, 2.162], [11.104, 0.241, 1.849], [6.394, 7.333, 8.994], [6.332, 7.341, 6.356], [5.108, 8.945, 10.622], [10.85, 9.117, 7.983], [8.675, 7.803, 5.393], [1.132, 2.316, 5.869], [1.834, 0.402, 3.662], [0.736, 4.756, 1.579], [2.417, 9.573, 2.119], [4.553, 5.797, 3.853], [6.531, 0.307, 7.98], [4.789, 3.169, 4.442], [10.643, 0.86, 4.292], [4.436, 6.343, 10.448], [0.559, 0.269, 9.198], [6.664, 8.433, 3.902], [2.444, 10.258, 8.366], [5.154, 3.027, 7.025], [8.49, 7.943, 1.915], [1.589, 7.729, 4.19], [0.054, 4.621, 7.169], [9.158, 3.244, 3.589], [6.696, 4.562, 10.959], [7.271, 2.239, 1.4], [3.125, 6.87, 1.934], [3.007, 3.902, 10.466], [10.771, 0.265, 6.744], [2.076, 4.134, 8.277], [0.724, 4.733, 4.362], [2.956, 4.651, 5.691], [4.576, 10.023, 6.785], [9.86, 6.147, 0.614], [4.41, 4.428, 8.74], [10.167, 6.562, 3.3], [6.328, 5.034, 7.558], [2.255, 8.465, 6.454], [5.714, 0.957, 5.557], [10.871, 6.943, 6.098], [1.073, 6.602, 8.564], [7.091, 9.851, 6.007], [0.741, 2.472, 2.855], [3.278, 1.628, 1.378], [0.069, 4.616, 10.015], [5.057, 4.913, 1.428], [5.804, 7.236, 1.889], [7.206, 3.199, 5.395], [9.007, 5.11, 5.455], [9.598, 2.538, 6.054], [3.915, 8.054, 8.47], [8.511, 6.502, 7.635], [4.193, 0.01, 2.892], [7.115, 10.656, 10.365], [9.082, 10.962, 8.707], [2.733, 1.128, 9.656], [0.207, 8.036, 1.598], [3.077, 9.575, 4.539]], "P": [[0.406, 0.978, 3.023], [2.865, 10.449, 3.249]], "Si": [[5.976, 10.114, 0.225], [9.939, 7.201, 1.84], [4.571, 6.272, 2.287], [7.168, 8.365, 5.404], [9.234, 6.507, 6.185], [5.983, 10.855, 6.598], [6.871, 6.554, 7.685], [10.574, 10.683, 8.195], [8.749, 3.532, 5.087], [4.947, 7.63, 9.697], [6.972, 8.269, 2.329], [3.783, 4.429, 4.325], [10.837, 1.545, 5.801], [5.76, 2.573, 5.573], [0.68, 5.039, 8.593], [10.605, 4.718, 0.442], [7.662, 0.475, 9.15], [3.416, 9.284, 7.591], [1.215, 4.014, 2.917]]}}, "structure_relaxed_by_dft": {"cubic_cell_side_angstrom": 11.09, "positions_angstrom": {"Al": [[1.792, 7.929, 2.148], [0.654, 7.787, 7.432], [8.403, 3.343, 2.039], [3.494, 2.128, 10.804], [6.848, 2.668, 10.876], [1.38, 4.004, 6.132], [0.282, 6.425, 4.439], [4.813, 4.608, 10.664]], "B": [[2.292, 8.529, 5.038], [5.314, 4.167, 7.71], [1.909, 0.222, 9.104], [4.169, 0.687, 1.614], [3.103, 4.107, 9.098], [6.508, 4.815, 1.223]], "O": [[9.633, 3.51, 0.805], [6.593, 9.648, 1.622], [2.805, 4.068, 3.06], [5.109, 2.734, 10.578], [4.916, 0.207, 0.593], [7.692, 2.005, 9.531], [7.409, 4.854, 2.17], [0.014, 0.229, 1.855], [6.389, 7.32, 9.002], [6.333, 7.335, 6.365], [5.089, 8.944, 10.606], [10.829, 9.087, 7.973], [8.674, 7.797, 5.394], [1.145, 2.317, 5.861], [1.844, 0.411, 3.66], [0.744, 4.746, 1.567], [2.421, 9.563, 2.131], [4.546, 5.811, 3.842], [6.491, 0.296, 7.97], [4.778, 3.185, 4.435], [10.639, 0.861, 4.286], [4.423, 6.335, 10.448], [0.546, 0.26, 9.189], [6.643, 8.389, 3.896], [2.442, 10.243, 8.35], [5.14, 3.035, 7.018], [8.472, 7.929, 1.906], [1.603, 7.706, 4.177], [0.048, 4.619, 7.155], [9.149, 3.23, 3.588], [6.679, 4.56, 10.944], [7.253, 2.243, 1.384], [3.109, 6.865, 1.915], [2.997, 3.893, 10.446], [10.788, 0.251, 6.731], [2.071, 4.117, 8.249], [0.716, 4.713, 4.358], [2.947, 4.677, 5.686], [4.565, 9.984, 6.76], [9.846, 6.138, 0.604], [4.401, 4.448, 8.724], [10.164, 6.55, 3.287], [6.346, 5.025, 7.568], [2.249, 8.44, 6.446], [5.67, 0.957, 5.548], [10.868, 6.934, 6.083], [1.089, 6.588, 8.559], [7.077, 9.848, 5.976], [0.748, 2.461, 2.846], [3.28, 1.649, 1.393], [0.073, 4.596, 10.0], [5.039, 4.898, 1.429], [5.796, 7.216, 1.861], [7.194, 3.182, 5.394], [8.989, 5.101, 5.453], [9.591, 2.53, 6.057], [3.903, 8.028, 8.461], [8.523, 6.502, 7.641], [4.198, 0.01, 2.902], [7.108, 10.638, 10.349], [9.048, 10.939, 8.653], [2.725, 1.12, 9.659], [0.201, 8.04, 1.579], [3.071, 9.566, 4.54]], "P": [[0.414, 0.976, 3.022], [2.871, 10.441, 3.256]], "Si": [[5.966, 10.107, 0.228], [9.922, 7.196, 1.832], [4.555, 6.267, 2.268], [7.163, 8.354, 5.395], [9.231, 6.496, 6.18], [5.958, 10.836, 6.576], [6.881, 6.548, 7.691], [10.552, 10.655, 8.179], [8.737, 3.52, 5.088], [4.934, 7.621, 9.691], [6.955, 8.253, 2.323], [3.774, 4.445, 4.32], [10.834, 1.54, 5.798], [5.74, 2.57, 5.566], [0.678, 5.027, 8.581], [10.591, 4.708, 0.441], [7.638, 0.47, 9.121], [3.407, 9.261, 7.581], [1.211, 4.003, 2.913]]}}, "run_times": ["melt and quench on the learned potential PET-MAD-S 1.6 (with VASP's single points, to correct its pressure), 6 runs (99 to 100 atoms): 3,733 to 8,906 s each on 4 vCPUs (AMD EPYC, Intel Xeon).", "r²SCAN+rVV10 relaxation in VASP, 6 runs (99 to 100 atoms): 258 to 942 s each on 16 vCPUs (AMD EPYC, Intel Xeon).", "r²SCAN response to a field in VASP, 4 runs (99 to 100 atoms): 1,187 to 1,846 s each on 16 vCPUs (AMD EPYC).", "r²SCAN+rVV10 force constants in VASP, 4 runs (99 to 100 atoms): 414 to 588 s each on 16 vCPUs (AMD EPYC, Intel Xeon).", "r²SCAN+rVV10 elastic constants in VASP, 6 runs (99 to 100 atoms): 768 to 1,219 s each on 16 vCPUs (AMD EPYC, Intel Xeon).", "HSE06 levels in VASP, 4 runs (99 to 100 atoms): 109 to 278 s each on 16 vCPUs (AMD EPYC).", "r²SCAN optical spectrum in VASP, 4 runs (99 to 100 atoms): 405 to 687 s each on 16 vCPUs (AMD EPYC).", "r²SCAN response to a field in VASP (again, by damped steps, as the Born charges had missed their sum rule), 2 runs (99 to 100 atoms): 1,126 to 2,744 s each on 16 vCPUs (AMD EPYC, Intel Xeon)."]}